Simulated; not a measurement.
{"formula": "HgSO4", "space_group": "Pmn2_1", "property": "Seebeck coefficient against doping and temperature", "of": {"carriers": "holes"}, "method": {"name": "Boltzmann equation at a constant relaxation time, on HSE06's bands with spin–orbit coupling, as our own script fitted them to its levels and r²SCAN's", "program": "The DFT code and BoltzTraP2 26.3.1", "known_error": "In our only tests with gaps over 1 eV in r²SCAN, on three oxides and TiCoSb, whose gaps reach 2.2 eV, it fell short of all 14 measured coefficients, typically by a third."}, "notes": ["BoltzTraP2 interpolated the bands from 419 k-points that symmetry leaves distinct, and misses further points near the edges by about 2 meV.", "Each mass is that of one parabolic band with as many holes and the same conductivity or Seebeck coefficient.", "The values without an axis are for grains of all orientations side by side.", "While one sign of carrier conducts, the coefficient depends on how the relaxation time changes with energy, and not on its length. The second set of values has scattering in proportion to the density of states, which in doped crystals missed measurements by more, nearly always falling short, and sometimes had the wrong sign.", "Doping only moves the Fermi level in the static crystal's bands, which is crude at 10²¹ per cm³. Phonon drag and polarons are left out, and whether the crystal can be so doped or so heated isn't calculated.", "The remaining notes are on the crystal's structure and ground state.", "The gap in r²SCAN is typically 20 to 30% too narrow, by our tests."], "caution": "Some of these results are doubtful; see the notes after them.", "values": {"net_doping_per_cm3": [1e+18, 1e+19, 1e+20, 1e+21], "seebeck_coefficient_microvolt_per_K": {"300 K": [696, 498, 302, 122], "600 K": [770, 572, 374, 180], "900 K": [806, 608, 410, 212]}, "seebeck_coefficient_with_scattering_by_density_of_states_microvolt_per_K": {"300 K": [644, 447, 256, 106], "600 K": [744, 545, 349, 164], "900 K": [785, 587, 389, 195]}, "seebeck_coefficient_by_axis_microvolt_per_K": {"a": {"300 K": [702, 503, 307, 124], "600 K": [773, 575, 377, 182], "900 K": [806, 608, 410, 211]}, "b": {"300 K": [696, 498, 303, 124], "600 K": [772, 574, 376, 182], "900 K": [810, 612, 413, 216]}, "c": {"300 K": [689, 490, 295, 117], "600 K": [765, 567, 369, 176], "900 K": [803, 605, 407, 210]}}, "conductivity_over_relaxation_time_1e18_per_ohm_m_s": {"300 K": [0.02, 0.2, 2.0, 20], "600 K": [0.019, 0.19, 1.9, 19], "900 K": [0.018, 0.18, 1.8, 18]}, "conductivity_over_relaxation_time_by_axis_1e18_per_ohm_m_s": {"a": {"300 K": [0.024, 0.24, 2.4, 24], "600 K": [0.024, 0.24, 2.4, 23], "900 K": [0.022, 0.22, 2.2, 22]}, "b": {"300 K": [0.016, 0.16, 1.6, 15], "600 K": [0.015, 0.15, 1.5, 15], "900 K": [0.015, 0.15, 1.5, 14]}, "c": {"300 K": [0.021, 0.21, 2.1, 19], "600 K": [0.019, 0.19, 1.9, 18], "900 K": [0.018, 0.18, 1.7, 17]}}, "fermi_level_below_the_valence_band_top_eV": {"300 K": [-0.14, -0.08, -0.02, 0.07], "600 K": [-0.34, -0.22, -0.1, 0.04], "900 K": [-0.56, -0.38, -0.2, 0.0]}, "conductivity_mass_in_electron_masses": {"300 K": [1.4, 1.4, 1.4, 1.4], "600 K": [1.5, 1.5, 1.5, 1.5], "900 K": [1.6, 1.6, 1.6, 1.6]}, "seebeck_mass_in_electron_masses": {"300 K": [4.8, 4.8, 4.8, 4.6], "600 K": [4.3, 4.3, 4.2, 4.0], "900 K": [3.8, 3.8, 3.7, 3.6]}, "highest_power_factor_over_relaxation_time_1e10_W_per_m_K2_s": {"300 K": 30, "600 K": 61, "900 K": 80}, "doping_at_that_power_factor_per_cm3": {"300 K": 7e+20, "600 K": 1e+21, "900 K": 1e+21}, "seebeck_coefficient_at_that_power_factor_microvolt_per_K": {"300 K": 152, "600 K": 180, "900 K": 212}, "gap_of_these_bands_eV": 3.13}, "structure": {"cell": {"a": 6.627, "b": 4.797, "c": 4.849}, "sites": [["Hg", "2a", 0, 0.1758, 0], ["S", "2a", 0, 0.6768, 0.4889], ["O", "2a", 0, 0.3734, 0.4345], ["O", "2a", 0, 0.7145, 0.7909], ["O", "4b", 0.1775, 0.8139, 0.3566]], "relaxed_in": "r²SCAN", "starting_structure": "a measured one from the Crystallography Open Database"}, "ground_state": {"method": "r²SCAN", "program": "dft", "energy_above_hull_meV_per_atom": 0, "magnetic_order": "none"}, "notes_on_the_results": {"notes": ["The bands are r²SCAN's, corrected by a fit to HSE06's own levels at 49 k-points. Near the edges the fit misses a point that is left out of it by about 3 meV, on average.", "The bands have a gap of 3.13 eV, against a gap of 1.93 eV in r²SCAN with spin–orbit coupling.", "Within 0.3 eV of their top, the valence bands have maxima at a point near k = (0.5, 0.25, 0.33) (4 valleys, in one spin–orbit branch), at the zone-boundary point k = (0.5, 0, 0.5) (one valley, shared by 3 bands of one spin, 0.02 eV lower) and at the zone-boundary point k = (0.5, 0.5, 0) (one valley, 0.05 eV lower). Here k is in the reciprocal axes of the conventional cell. Valleys with a barrier of under 15 meV between them count as one. Where the coupling parts the spins, a valley that is named for a point may lie beside it.", "The highest power factor is sought among the dopings of 10¹⁷ to 10²¹ per cm³ that give the coefficient the carriers' own sign, and leave the Fermi level within 0.5 eV of the gap. At 600 and 900 K it is still rising at one of those limits."]}, "run_times": {"this_property": ["r²SCAN+SOC single point with band energies, 7 runs (12 atoms, 72 k-points): from 11 s (bands at 9 k-points) to 46 s (bands at 104 k-points) on 16 vCPUs (Intel Xeon), summing to 3.0 min.", "Gaussian-process model of a hybrid's correction to the bands, 3 runs: 4 to 6 s each on 4 vCPUs (Intel Xeon), summing to 14 s.", "HSE06+SOC single point with band energies, 2 runs (12 atoms, 24 k-points, light settings): 82 s (bands at 17 k-points) and 2.6 min (bands at 22 k-points) on 16 vCPUs.", "BoltzTraP2, band interpolation and Boltzmann transport (12 atoms, 16 bands, 419 irreducible k-points): 7 s on 4 vCPUs (Intel Xeon).", "BoltzTraP2, band interpolation and search for valleys (12 atoms, 16 bands, 419 irreducible k-points): 3 s on 4 vCPUs (Intel Xeon).", "Together these used 1.9 vCPU-hours."]}}